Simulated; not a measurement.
{"formula": "La3PdPt2", "space_group": "R-3c", "property": "relaxed structure and formation energy", "method": {"name": "r²SCAN", "program": "our DFT code", "known_error": "On alloys and other crystals with few anions or none in our tests, it missed measured formation enthalpies by 0.05 eV per atom and volumes by 1.5% on average. Its competing phases and elements may have used any of our builds. Put on one zero, their energies agreed within 0.13 meV per atom in nine of ten, but about one magnetic run in fifty ended in another state."}, "notes": ["A learned potential took the relaxation's first steps, and DFT finished it. No distortion of lower symmetry was looked for, except any that an order of spins or orbitals brings, so the crystal may be unstable against one.", "The values with spin–orbit coupling rest on a further run, with no atom moved. All the others leave it out. In our tests on six compounds, our DFT code and VASP differed by 0.01 eV per atom on average in the coupling's effect on the formation energy.", "The hull is built from a list of measured and predicted phases of these elements, in the same method. Most of those were relaxed by a learned potential and then loosely by DFT, which in a few left the potential's cell as it was.", "In our tests the cohesive energies of 22 transition metals missed by 0.4 eV per atom on average, and a compound carries its elements' errors in proportion.", "The states at the Fermi level are averaged over about 0.1 eV.", "The formation energy is relative to double hcp La, fcc Pd (ferromagnetic in r²SCAN, unlike the real metal; the moments lower that metal by about 10 meV per Pd atom) and fcc Pt.", "Our list of phases has no other structure of this formula, so none was compared."], "structure": {"cell": {"a": 8.006, "c": 17.346}, "sites": [["La", "18e", 0.3275, 0, 0.25], ["Pd", "6b", 0, 0, 0], ["Pt", "12c", 0, 0, 0.1644]], "relaxed_in": "r²SCAN", "before_relaxation": {"source": "a calculated one from the Alexandria database", "space_group": "R-3c", "cell": {"a": 8.014, "c": 17.462}, "sites": [["La", "18e", 0.3279, 0, 0.25], ["Pd", "6b", 0, 0, 0], ["Pt", "12c", 0, 0, 0.1646]]}}, "values": {"formation_energy_eV_per_atom": -1.078, "energy_above_hull_meV_per_atom": 58, "cohesive_energy_eV_per_atom": 5.62, "band_gap_eV": 0.0, "states_at_fermi_level_per_eV_per_atom": 0.59, "unenhanced_sommerfeld_coefficient_mJ_per_K2_per_mol_of_atoms": 1.38, "density_g_per_cm3": 9.45, "volume_Å3_per_atom": 26.75, "magnetic_order": "none", "formation_energy_with_spin_orbit_eV_per_atom": -1.059, "band_gap_with_spin_orbit_eV": 0.0, "states_at_fermi_level_with_spin_orbit_per_eV_per_atom": 0.57, "dimensions_of_bonding": 3, "is_polar": false, "nearest_neighbours_Å": {"Pd–Pt": 2.85, "La–Pt": 3.01}, "neighbours": {"La": "4 Pt (2 at 3.01 and 2 at 3.04 Å), 2 Pd at 3.06 Å and 6 La (2 at 3.90 and 4 at 3.95 Å)", "Pd": "2 Pt at 2.85 Å and 6 La at 3.06 Å", "Pt": "1 Pd at 2.85 Å, 1 Pt at 2.97 Å and 6 La (3 at 3.01 and 3 at 3.04 Å)"}, "lowest_mixture_of_other_formulas": [{"formula": "La2PdPt", "space_group": "P2_1/m", "share_of_atoms": 0.667, "formation_energy_eV_per_atom": -1.068, "structure_is_from": "Alexandria"}, {"formula": "LaPt", "space_group": "Cmcm", "share_of_atoms": 0.333, "formation_energy_eV_per_atom": -1.273, "structure_is_from": "the Materials Project"}], "energy_above_that_mixture_meV_per_atom": 58}, "notes_on_the_results": {"notes": ["No lower state came from starting with parallel or opposed spins."]}, "run_times": {"relaxation_and_ground_state": ["The learned potential PET-MAD, first guess at the structure, which DFT may not use (12 atoms): 11 s on 4 vCPUs (AMD EPYC).", "Our DFT code, r²SCAN single point, 8 runs (12 atoms): from 9 s (98 k-points, light settings) to 28 s (98 k-points, spin-polarised, light settings) on 4 vCPUs, summing to 2.4 min.", "Our DFT code, r²SCAN single point, 4 runs (spin-polarised, light settings): from 9 s to 36 s (both of those: 12 atoms, 98 k-points) on 16 vCPUs, summing to 90 s.", "Our DFT code, r²SCAN relaxation (12 atoms, 5×5×5 k-mesh, 5 steps): 11 s on 16 vCPUs (AMD EPYC).", "Our DFT code, r²SCAN single point with band energies (12 atoms, 175 k-points, bands at 91 k-points): 12 s on 16 vCPUs (AMD EPYC).", "Our DFT code, r²SCAN single point with density of states (12 atoms, 4×4×4 k-mesh, 8×8×8 k-mesh for the density of states): 10 s on 16 vCPUs (Intel Xeon).", "Our DFT code, r²SCAN+SOC single point with density of states (12 atoms, 4×4×4 k-mesh, 8×8×8 k-mesh for the density of states): 34 s on 16 vCPUs (AMD EPYC).", "Together these used 52 vCPU-minutes."]}}